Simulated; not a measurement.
{"formula": "Rh7Bi4S4", "space_group": "C2/m", "property": "relaxed structure and formation energy", "method": {"name": "r²SCAN", "program": "dft", "known_error": "On compounds other than oxides and halides in our tests, it missed measured formation enthalpies by 0.06 eV per atom and volumes by 1.6% on average. Its competing phases and elements may have used any of our builds. Put on one zero, their energies agreed within 0.13 meV per atom in nine of ten, but about one magnetic run in fifty ended in another state."}, "notes": ["A learned potential took the relaxation's first steps, and DFT finished it. No distortion of lower symmetry was looked for, except any that an order of spins or orbitals brings, so the crystal may be unstable against one.", "The values with spin–orbit coupling rest on a further run, with no atom moved. All the others leave it out. In our tests on four compounds of Pb, formation energies lay 0.12 eV per atom below measured enthalpies on average without the coupling, and 0.03 below with it.", "The hull is built from a list of measured and predicted phases of these elements, in the same method. Most of those were relaxed by a learned potential and then loosely by DFT, which in a few left the potential's cell as it was.", "In our tests the cohesive energies of 22 transition metals missed by 0.4 eV per atom on average, and a compound carries its elements' errors in proportion.", "Without spin–orbit coupling, which lowers free atoms of Tl, Pb, Bi and Po, the cohesive energy is too high.", "The states at the Fermi level are averaged over about 0.1 eV.", "A label such as Rh1 counts that element's sites, in the structure's order.", "The formation energy is relative to fcc Rh, rhombohedral Bi and orthorhombic S₈.", "Our list of phases has no other structure of this formula, so none was compared."], "structure": {"cell": {"a": 11.505, "b": 7.973, "c": 7.903, "beta": 127.24}, "sites": [["Rh", "2a", 0, 0, 0], ["Rh", "4f", 0.25, 0.25, 0.5], ["Rh", "4h", 0, 0.1888, 0.5], ["Rh", "4i", 0.4763, 0, 0.1574], ["Bi", "4i", 0.247, 0, 0.7507], ["Bi", "4i", 0.3097, 0, 0.3061], ["S", "8j", 0.0063, 0.2125, 0.2124]], "relaxed_in": "r²SCAN", "before_relaxation": {"source": "a calculated one from the Materials Cloud three-dimensional crystals database, as copied in the data set Massive Atomic Diversity", "space_group": "C2/m", "cell": {"a": 11.389, "b": 7.886, "c": 7.816, "beta": 126.82}, "sites": [["Rh", "2a", 0, 0, 0], ["Rh", "4f", 0.25, 0.25, 0.5], ["Rh", "4h", 0, 0.1886, 0.5], ["Rh", "4i", 0.4805, 0, 0.1614], ["Bi", "4i", 0.2466, 0, 0.7561], ["Bi", "4i", 0.3097, 0, 0.306], ["S", "8j", 0.008, 0.2121, 0.2132]]}}, "values": {"formation_energy_eV_per_atom": -0.402, "energy_above_hull_meV_per_atom": 8, "cohesive_energy_eV_per_atom": 4.34, "band_gap_eV": 0.0, "states_at_fermi_level_per_eV_per_atom": 0.51, "unenhanced_sommerfeld_coefficient_mJ_per_K2_per_mol_of_atoms": 1.2, "density_g_per_cm3": 9.69, "volume_Å3_per_atom": 19.24, "magnetic_order": "none", "formation_energy_with_spin_orbit_eV_per_atom": -0.365, "band_gap_with_spin_orbit_eV": 0.0, "states_at_fermi_level_with_spin_orbit_per_eV_per_atom": 0.57, "dimensions_of_bonding": 3, "is_polar": false, "nearest_neighbours_Å": {"Rh–S": 2.32, "Rh–Bi": 2.65}, "neighbours": {"Rh1": "4 S at 2.36 Å and 2 Bi at 2.85 Å [RhS₄ square]", "Rh2": "2 S at 2.32 Å (180° apart), 4 Bi (2 at 2.82 and 2 at 2.84 Å) and 2 Rh at 2.92 Å", "Rh3": "2 S at 2.33 Å (171° apart), 4 Bi (2 at 2.73 and 2 at 3.04 Å) and 3 Rh (2 at 2.92 and 1 at 3.01 Å)", "Rh4": "2 S at 2.32 Å (162° apart), 4 Bi (3 at 2.65 to 2.80 and 1 at 3.38 Å) and 1 Rh at 2.85 Å [2 more Rh at 3.30 Å]", "Bi1": "6 Rh at 2.65 to 2.82 Å", "Bi2": "7 Rh at 2.79 to 3.38 Å", "S": "4 Rh (2 at 2.32, 1 at 2.33 and 1 at 2.36 Å)"}, "shortest_distances_of_other_pairs_Å": {"Bi–Bi": 3.51}, "lowest_mixture_of_other_formulas": [{"formula": "Rh17S15", "space_group": "Pm-3m", "share_of_atoms": 0.377, "formation_energy_eV_per_atom": -0.553, "structure_is_from": "the Materials Project"}, {"formula": "RhBi", "space_group": "P6_3/mmc", "share_of_atoms": 0.353, "formation_energy_eV_per_atom": -0.192, "structure_is_from": "the Materials Project"}, {"formula": "BiRhS", "space_group": "P2_13", "share_of_atoms": 0.271, "formation_energy_eV_per_atom": -0.496, "structure_is_from": "the Materials Project"}], "energy_above_that_mixture_meV_per_atom": 8}, "notes_on_the_results": {"notes": ["Through its 4 S, Rh1 shares corners with 12 Rh (Rh–S–Rh 107 to 130°). Through their 2 S, Rh2 to Rh4 each share corners with 6 Rh (Rh–S–Rh 78 to 130°). That count leaves out Bi.", "No lower state came from starting with parallel or opposed spins."]}, "run_times": {"relaxation_and_ground_state": ["r²SCAN single point, 10 runs (15 atoms): from 11 s (5×5×5 k-mesh, light settings) to 40 s (5×5×5 k-mesh, spin-polarised, light settings) on 4 vCPUs, summing to 4.3 min.", "r²SCAN single point, 2 runs (spin-polarised, light settings): 15 s (30 atoms, 60 k-points) and 28 s (15 atoms, 5×5×5 k-mesh) on 16 vCPUs.", "r²SCAN relaxation (15 atoms, 144 k-points, 5 steps): 42 s on 4 vCPUs (Intel Xeon 6975P-C).", "r²SCAN single point with band energies (15 atoms, 160 k-points, bands at 227 k-points): 22 s on 16 vCPUs (AMD EPYC).", "r²SCAN single point with density of states (15 atoms, 72 k-points, 576-point k-mesh for the density of states): 4 s on one H100 GPU.", "r²SCAN+SOC single point with density of states (15 atoms, 72 k-points, 576-point k-mesh for the density of states): 4 s on one H100 GPU.", "Together these used 37 vCPU-minutes and 8 s of an H100."]}}